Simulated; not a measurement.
{"formula": "Cs2Te2", "space_group": "Pbam", "property": "band gap", "method": {"name": "HSE06, without phonons or spin–orbit coupling, but for the values that name the coupling", "program": "our DFT code", "known_error": "In our tests on 150 semiconductors to which it gave 1 to 4 eV, HSE06 missed the measured gap by 0.3 eV on average, and was up to about 1 eV too narrow in ionic ones."}, "notes": ["HSE06's band edges were sought on its k-mesh, at points where the ground state's bands lie at or near their edges, and where its own levels pointed to a narrower gap. So a place that symmetry doesn't fix is usually taken from those bands, and is only rough.", "The change that spin–orbit coupling makes to the gap is from HSE06 made self-consistent with it.", "In our tests on 16 gaps under 4 eV, HSE06 with the coupling was 0.2 eV narrower than measured on average, and it can be 1 eV narrower in an ionic crystal.", "Coordinates of k are in the reciprocal axes of the conventional cell."], "caution": "The crystal's structure or ground state is in some doubt; see the notes after the results.", "structure": {"cell": {"a": 6.075, "b": 11.538, "c": 4.993}, "sites": [["Cs", "4g", 0.1645, 0.1379, 0], ["Te", "4h", 0.1374, 0.4024, 0.5]], "relaxed_in": "r²SCAN+rVV10", "starting_structure": "a calculated one from the Materials Project"}, "values": {"band_gap_eV": 1.83, "gap_type": "indirect", "valence_top_at": "Γ", "conduction_bottom_at": "near k = (0.2, 0, 0)", "least_direct_gap_eV": 1.92, "least_direct_gap_at": "near k = (0.15, 0, 0)", "band_gap_with_spin_orbit_eV": 1.74, "least_direct_gap_with_spin_orbit_eV": 1.82}, "ground_state": {"method": "r²SCAN+rVV10", "program": "our DFT code", "energy_above_hull_meV_per_atom": 0, "band_gap_eV": 1.31, "band_gap_with_spin_orbit_eV": 1.25, "magnetic_order": "none"}, "notes_on_the_results": {"notes": ["At their nearest, the two edges' k-points lie 0.21 Å⁻¹ apart.", "The remaining notes are on the crystal's structure and ground state.", "Only estimates put some other structures of this formula higher, so one may still be lower. They rest on stored DFT results in our DFT code's r²SCAN and VASP's r²SCAN, shifted by a fit to the scale of our DFT code's r²SCAN+rVV10. Only the shift depends on structures that a learned potential relaxed."]}, "run_times": {"this_property": ["Our DFT code, HSE06 single point with band energies (8 atoms, 64 k-points, bands at 3 k-points): 46 s on 32 vCPUs (AMD EPYC).", "Our DFT code, HSE06 single point with band energies (8 atoms, 18 k-points, bands at 2 k-points): 9 s on 16 vCPUs (AMD EPYC).", "Our DFT code, HSE06+SOC single point with band energies (8 atoms, 18 k-points, bands at 2 k-points): 2.2 min on 16 vCPUs (Intel Xeon).", "Together these used 62 vCPU-minutes."]}}